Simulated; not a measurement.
{"material": "Ta(110) on ZrO₂(001) (tetragonal zirconia structure)", "family": "metal films on oxides and halides", "design": {"metal": "Ta(110)", "substrate": "t-ZrO2(001)"}, "interface": "Ta(110) on ZrO₂(001) (tetragonal zirconia structure)", "metal_structure": "bcc", "model": "A clean film on a clean face, at 0 K. It is strained to a common cell with at least six of its atoms to a layer, and never to a smaller one or a multiple of that, even where the two lattices match, so it usually meets the face at many different sites. The work of adhesion is the work to part them, or twice the metal's surface energy if that is less. The contact angle follows from it by the Young–Dupré equation.", "method": "r²SCAN+rVV10 with PAW at 450 eV, in the DFT code. The learned potential PET-MAD searched for the face's reconstruction and the film's placing, and DFT relaxed the lowest that it found, with the ceramic's lower half held and the film's outer layers rigid. There is no dipole correction. Each material's crystal and surface energy, and an insulator's band edges, were calculated once beforehand, and aren't among this design's timed runs.", "check_against_measurements": {"summary": "The work of adhesion was compared with published wetting, mostly read at second hand (Harding 1970, Ogino 1973, Li 1992, Gladkikh 2015, and others). Nearly all is of liquid drops, whose works were divided by 0.78, the median ratio of the liquids' measured tensions to the calculated surface energies. On 46 pairs, changes were 0.73 J/m² off, against 0.84 for predicting none, but changes of substrate alone were no better than predicting none, and Fe, Co and Ni on silica came out about 1 J/m² too low. So the least change is supported only for a change of metal. A single contact angle, fitted to all pairs, does better, at 0.60. Pairs that reacted in the laboratory were left out, though some are allowed here, such as Ti on MgO. The angle was not scored, and the height and the barrier are unchecked. Three pairs that were found later, on Y₂O₃ and BaTiO₃, were missed by 0.4 to 0.6 J/m², and leave those figures nearly as they are. Only 16 of the listed crystals were compared, so the rest are unchecked, as are films of Sb, Bi and compounds.", "properties": {"work of adhesion": {"bar": "missed, with an error in a change of 0.73 J/m² where at most 0.45 was allowed, and 73% of signs right where 80% were needed", "least_change_taken_as_resolved": "0.8 J/m²"}}, "failed": {"a work of adhesion's change between two substrates": "an error in a change of 0.68 J/m², against a bar of 0.45 and 0.60 for predicting no change"}}, "work_of_adhesion_J_per_m2": 2.72, "work_to_part_J_per_m2": 2.72, "work_to_part_before_sides_relax_J_per_m2": 4.46, "work_to_part_by_PET_MAD_J_per_m2": 2.17, "contact_angle_degrees": 93, "metal_surface_energy_J_per_m2": 2.86, "ceramic_surface_energy_mean_of_both_faces_J_per_m2": 1.67, "first_layer_above_highest_ceramic_atom_angstrom": 1.35, "first_layer_to_nearest_ceramic_atom": {"Ta–O": {"least_angstrom": 2.12, "mean_angstrom": 2.2}, "Ta–Zr": {"least_angstrom": 2.81, "mean_angstrom": 3.06}}, "area_angstrom2": 77.5, "film_principal_strains": [0.0345, -0.0247], "angle_as_laid_between_film_shortest_in_plane_bond_and_face_shortest_repeat_degrees": 7.1, "k_mesh": [3, 3, 1], "electron_barrier_with_HSE06_edges_eV": 1.09, "ceramic_HSE06_gap_on_its_mesh_eV": 5.71, "barrier_range_over_the_middle_atoms_eV": 0.34, "barrier_definition": "The bulk's HSE06 conduction edge, lined up on the electrostatic potential at the slab's middle atoms, less the slab's r²SCAN+rVV10 Fermi level. The range is the span of those atoms' line-ups. That span is between single sites of a thin, relaxed slab, and isn't the mean's error. In 101 test designs the innermost atoms alone moved the mean by at most about 0.25 eV.", "bulk_HSE06_and_r2SCAN_edges_seconds_on_16_CPUs": 43, "structure_relaxed_by_PET_MAD": {"cell_angstrom": [[3.593, 7.187, 0.0], [-7.187, 7.187, 0.0], [0.0, 0.0, 29.48]], "elements": ["O", "O", "O", "O", "O", "O", "Zr", "Zr", "Zr", "Zr", "Zr", "Zr", "O", "O", "O", "O", "O", "O", "O", "O", "O", "O", "O", "O", "Zr", "Zr", "Zr", "Zr", "Zr", "Zr", "O", "O", "O", "O", "O", "O", "O", "O", "O", "O", "O", "O", "Zr", "Zr", "Zr", "Zr", "Zr", "Zr", "O", "O", "O", "O", "O", "O", "O", "O", "O", "O", "O", "O", "Zr", "Zr", "Zr", "Zr", "Zr", "Zr", "O", "O", "O", "O", "O", "O", "Ta", "Ta", "Ta", "Ta", "Ta", "Ta", "Ta", "Ta", "Ta", "Ta", "Ta", "Ta", "Ta", "Ta", "Ta", "Ta", "Ta", "Ta", "Ta", "Ta", "Ta", "Ta", "Ta", "Ta", "Ta", "Ta", "Ta", "Ta", "Ta", "Ta", "Ta", "Ta", "Ta", "Ta", "Ta", "Ta", "Ta", "Ta", "Ta", "Ta"], "positions_angstrom": [[-1.832, 3.592, 5.5], [-1.832, 7.185, 5.5], [-1.832, 10.779, 5.5], [-5.426, 7.185, 5.5], [1.761, 3.592, 5.5], [1.761, 7.185, 5.5], [-0.037, 10.779, 6.444], [-3.631, 7.185, 6.444], [-3.631, 10.779, 6.444], [3.556, 7.185, 6.444], [-0.037, 3.592, 6.444], [-0.037, 7.185, 6.444], [-3.624, 5.389, 7.387], [-3.624, 8.982, 7.387], [-3.624, 12.576, 7.387], [-0.031, 1.795, 7.387], [-0.031, 5.389, 7.387], [-0.031, 8.982, 7.387], [-1.818, 3.592, 8.101], [-1.818, 7.186, 8.101], [-1.818, 10.779, 8.101], [-5.412, 7.186, 8.101], [1.775, 3.592, 8.101], [1.775, 7.186, 8.101], [-1.796, 5.389, 9.085], [-1.796, 8.983, 9.085], [-5.389, 5.389, 9.085], [-5.389, 8.983, 9.085], [1.798, 5.389, 9.085], [-1.796, 1.796, 9.085], [-3.594, 5.39, 10.118], [-3.594, 8.984, 10.118], [-3.594, 12.577, 10.118], [0.0, 1.797, 10.118], [-0.0, 5.39, 10.118], [0.0, 8.984, 10.118], [-1.805, 3.592, 10.691], [-1.802, 7.192, 10.695], [-1.793, 10.783, 10.694], [-5.391, 7.182, 10.703], [1.786, 3.576, 10.75], [1.781, 7.202, 10.753], [0.018, 10.8, 11.666], [-3.582, 7.217, 11.665], [-3.572, 10.794, 11.677], [-3.578, 14.34, 11.693], [-0.008, 3.601, 11.724], [-0.007, 7.224, 11.726], [-3.612, 5.418, 12.78], [-3.752, 8.98, 12.766], [-3.909, 12.546, 12.659], [-0.131, 1.748, 12.782], [-0.12, 5.432, 12.778], [-0.065, 9.059, 12.789], [-1.825, 3.637, 13.238], [-1.878, 7.275, 13.24], [-1.93, 10.836, 13.279], [-5.544, 7.092, 13.296], [1.484, 3.568, 13.412], [1.584, 7.196, 13.412], [-1.879, 5.479, 14.194], [-1.985, 9.042, 14.287], [-1.602, 12.548, 14.357], [-5.478, 8.899, 14.259], [1.786, 5.366, 14.251], [1.704, 9.048, 14.179], [-3.345, 4.375, 15.445], [-3.762, 9.78, 15.196], [-3.494, 12.771, 15.194], [-0.164, 1.311, 15.513], [-0.301, 5.643, 15.595], [-0.072, 8.588, 15.506], [2.405, 14.445, 16.899], [1.987, 11.428, 16.941], [1.604, 8.467, 16.967], [4.743, 12.665, 17.119], [-0.155, 15.702, 16.921], [-0.419, 13.008, 17.002], [-0.791, 10.177, 16.907], [4.335, 9.804, 17.017], [-3.028, 14.112, 16.852], [0.151, 18.483, 16.791], [3.778, 14.99, 19.275], [3.416, 12.1, 19.315], [3.066, 9.235, 19.294], [2.747, 6.36, 19.269], [1.274, 16.447, 19.249], [0.923, 13.592, 19.293], [0.536, 10.689, 19.268], [-1.221, 17.853, 19.26], [-1.597, 14.975, 19.264], [-1.976, 12.112, 19.24], [2.351, 14.28, 21.65], [1.992, 11.405, 21.65], [1.632, 8.53, 21.65], [4.867, 12.842, 21.65], [-0.164, 15.717, 21.65], [-0.524, 12.842, 21.65], [-0.883, 9.968, 21.65], [4.507, 9.968, 21.65], [-3.039, 14.28, 21.65], [0.195, 18.592, 21.65], [3.788, 14.998, 23.98], [3.429, 12.124, 23.98], [3.07, 9.249, 23.98], [2.71, 6.374, 23.98], [1.273, 16.436, 23.98], [0.914, 13.561, 23.98], [0.554, 10.686, 23.98], [-1.242, 17.873, 23.98], [-1.602, 14.998, 23.98], [-1.961, 12.124, 23.98]]}, "structure_relaxed_by_DFT": {"cell_angstrom": [[3.593, 7.187, 0.0], [-7.187, 7.187, 0.0], [0.0, 0.0, 29.48]], "elements": ["O", "O", "O", "O", "O", "O", "Zr", "Zr", "Zr", "Zr", "Zr", "Zr", "O", "O", "O", "O", "O", "O", "O", "O", "O", "O", "O", "O", "Zr", "Zr", "Zr", "Zr", "Zr", "Zr", "O", "O", "O", "O", "O", "O", "O", "O", "O", "O", "O", "O", "Zr", "Zr", "Zr", "Zr", "Zr", "Zr", "O", "O", "O", "O", "O", "O", "O", "O", "O", "O", "O", "O", "Zr", "Zr", "Zr", "Zr", "Zr", "Zr", "O", "O", "O", "O", "O", "O", "Ta", "Ta", "Ta", "Ta", "Ta", "Ta", "Ta", "Ta", "Ta", "Ta", "Ta", "Ta", "Ta", "Ta", "Ta", "Ta", "Ta", "Ta", "Ta", "Ta", "Ta", "Ta", "Ta", "Ta", "Ta", "Ta", "Ta", "Ta", "Ta", "Ta", "Ta", "Ta", "Ta", "Ta", "Ta", "Ta", "Ta", "Ta", "Ta", "Ta"], "positions_angstrom": [[-1.832, 3.592, 5.5], [-1.832, 7.185, 5.5], [-1.832, 10.779, 5.5], [-5.426, 7.185, 5.5], [1.761, 3.592, 5.5], [1.761, 7.185, 5.5], [-0.037, 10.779, 6.444], [-3.631, 7.185, 6.444], [-3.631, 10.779, 6.444], [3.556, 7.185, 6.444], [-0.037, 3.592, 6.444], [-0.037, 7.185, 6.444], [-3.624, 5.389, 7.387], [-3.624, 8.982, 7.387], [-3.624, 12.576, 7.387], [-0.031, 1.795, 7.387], [-0.031, 5.389, 7.387], [-0.031, 8.982, 7.387], [-1.818, 3.592, 8.101], [-1.818, 7.186, 8.101], [-1.818, 10.779, 8.101], [-5.412, 7.186, 8.101], [1.775, 3.592, 8.101], [1.775, 7.186, 8.101], [-1.796, 5.389, 9.085], [-1.796, 8.983, 9.085], [-5.389, 5.389, 9.085], [-5.389, 8.983, 9.085], [1.798, 5.389, 9.085], [-1.796, 1.796, 9.085], [-3.594, 5.39, 10.118], [-3.594, 8.984, 10.118], [-3.594, 12.577, 10.118], [0.0, 1.797, 10.118], [0.0, 5.39, 10.118], [0.0, 8.984, 10.118], [-1.806, 3.595, 10.665], [-1.797, 7.192, 10.667], [-1.803, 10.781, 10.67], [-5.397, 7.189, 10.688], [1.791, 3.588, 10.684], [1.79, 7.194, 10.718], [-0.004, 10.798, 11.682], [-3.589, 7.22, 11.674], [-3.601, 10.779, 11.703], [-3.588, 14.354, 11.731], [-0.005, 3.61, 11.709], [-0.004, 7.224, 11.734], [-3.607, 5.432, 12.754], [-3.67, 8.967, 12.737], [-3.739, 12.549, 12.697], [-0.081, 1.795, 12.764], [-0.044, 5.418, 12.763], [0.013, 9.042, 12.759], [-1.791, 3.654, 13.214], [-1.793, 7.259, 13.206], [-1.827, 10.794, 13.227], [-5.504, 7.14, 13.289], [1.664, 3.572, 13.281], [1.705, 7.203, 13.354], [-1.885, 5.472, 14.187], [-1.909, 9.023, 14.275], [-1.666, 12.532, 14.292], [-5.456, 8.948, 14.272], [1.773, 5.373, 14.222], [1.777, 9.068, 14.187], [-3.344, 4.376, 15.397], [-3.685, 9.736, 15.149], [-3.528, 12.755, 15.212], [-0.103, 1.224, 15.462], [-0.317, 5.707, 15.537], [-0.05, 8.592, 15.462], [2.444, 14.439, 16.844], [2.02, 11.406, 16.869], [1.66, 8.44, 16.925], [4.75, 12.64, 17.041], [-0.086, 15.67, 16.867], [-0.431, 12.986, 16.934], [-0.738, 10.17, 16.843], [4.385, 9.791, 16.962], [-3.005, 14.089, 16.825], [0.225, 18.442, 16.775], [3.828, 14.988, 19.201], [3.453, 12.08, 19.224], [3.115, 9.197, 19.207], [2.776, 6.309, 19.182], [1.328, 16.436, 19.166], [0.971, 13.578, 19.186], [0.604, 10.678, 19.179], [-1.18, 17.815, 19.17], [-1.542, 14.957, 19.192], [-1.935, 12.101, 19.162], [2.402, 14.253, 21.503], [2.043, 11.378, 21.503], [1.683, 8.503, 21.503], [4.918, 12.816, 21.503], [-0.113, 15.69, 21.503], [-0.473, 12.816, 21.503], [-0.832, 9.941, 21.503], [4.558, 9.941, 21.503], [-2.988, 14.253, 21.503], [0.246, 18.565, 21.503], [3.84, 14.972, 23.833], [3.48, 12.097, 23.833], [3.121, 9.222, 23.833], [2.762, 6.347, 23.833], [1.324, 16.409, 23.833], [0.965, 13.534, 23.833], [0.605, 10.659, 23.833], [-1.191, 17.846, 23.833], [-1.551, 14.972, 23.833], [-1.91, 12.097, 23.833]]}, "run_times": ["search of a film's placings with PET-MAD (112 atoms): 86 s on 16 vCPUs (Intel Xeon).", "r²SCAN+rVV10 relaxation of a slab, 5 runs (40 to 112 atoms): 32 to 483 s each on 16 vCPUs (AMD EPYC).", "r²SCAN+rVV10 levels of a slab (112 atoms): 55 s on 16 vCPUs (AMD EPYC)."]}